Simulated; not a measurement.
{"formula": "C9H7BrN2O", "space_group": "P2_1/c", "property": "Bader charges", "method": {"name": "r²SCAN+rVV10, with Bader's analysis of the density", "program": "our DFT code", "known_error": "In our tests on over 100 crystals, our DFT code's and VASP's mean charges of an element differed by 0.01 e in the median, and by about 0.3 e at most, in perchlorates, where our DFT code's match a calculation with all the electrons."}, "notes": ["Sites are numbered by element in the order of the structure's list, and are given only where an element's atoms differ by 0.05 e or more.", "A Bader charge is not an oxidation state: in a salt it's usually smaller, and in an alloy it also counts how the atoms share the space.", "Our own script averages the atoms' charges, and gives any maximum of the density on a bond between two like atoms of a non-metal or metalloid to those atoms.", "The remaining notes are on the crystal's structure and ground state.", "In a crystal of molecules, the gap in r²SCAN+rVV10 was typically 35 to 45% narrower than by G₀W₀ in our tests."], "structure": {"cell": {"a": 9.919, "b": 11.408, "c": 7.816, "beta": 101.66}, "sites": [["C", "4e", 0.0245, 0.0733, 0.1805], ["C", "4e", 0.044, 0.1651, 0.0557], ["C", "4e", 0.1363, 0.035, 0.6843], ["C", "4e", 0.2184, 0.6268, 0.3897], ["C", "4e", 0.2216, 0.7469, 0.36], ["C", "4e", 0.3271, 0.5716, 0.5012], ["C", "4e", 0.335, 0.6879, 0.9408], ["C", "4e", 0.4408, 0.6362, 0.581], ["C", "4e", 0.4443, 0.7444, 0.0478], ["H", "4e", 0.0405, 0.0773, 0.6241], ["H", "4e", 0.1382, 0.7105, 0.7711], ["H", "4e", 0.184, 0.5038, 0.0837], ["H", "4e", 0.2049, 0.1006, 0.7571], ["H", "4e", 0.3221, 0.0213, 0.0278], ["H", "4e", 0.3389, 0.5949, 0.9152], ["H", "4e", 0.4752, 0.0939, 0.8305], ["O", "4e", 0.1257, 0.0171, 0.2517], ["N", "4e", 0.0746, 0.23, 0.9568], ["N", "4e", 0.1062, 0.5568, 0.3013], ["Br", "4e", 0.3952, 0.1578, 0.3548]], "relaxed_in": "r²SCAN+rVV10", "starting_structure": "a measured one from the Crystallography Open Database"}, "values": {"mean_charges_e": {"C": 0.36, "H": 0.08, "O": -1.19, "N": -1.27, "Br": -0.06}, "charges_of_unlike_sites_e": {"C1": 1.68, "C2": 0.97, "C3": 0.31, "C4": 0.33, "C5": -0.01, "C6": -0.01, "C7": 0.02, "C8": 0.02, "C9": -0.11, "N1": -1.23, "N2": -1.3}, "mean_basin_volumes_Å3": {"C": 9.6, "H": 6.2, "O": 16.5, "N": 15.9, "Br": 37.9}}, "ground_state": {"method": "r²SCAN+rVV10", "program": "our DFT code", "energy_above_hull_meV_per_atom": 343, "magnetic_order": "none"}, "notes_on_the_results": {"notes": ["The remaining notes are on the crystal's structure and ground state.", "Its volume ends 6% smaller than in the measured structure from which it began. The calculation leaves out thermal and zero-point expansion."]}, "run_times": {"this_property": ["Our DFT code, r²SCAN+rVV10 single point with Bader charges (80 atoms, 48 k-points): 73 s on 16 vCPUs (Intel Xeon)."]}}